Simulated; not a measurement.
{"title": "Diffusion of Sn through Mo₃Si, by Mo vacancies", "series": ["Guests in Mo₃Si, on the Mo site", "Sn in silicides, on a metal's site"], "method": "Plane-wave PAW DFT in our DFT code, in a neutral periodic cell of the ideal crystal, of fixed size, at 0 K, with no zero-point energy or spin–orbit coupling. The learned potentials PET-MAD-S 1.6 and PET-OMat-S 1.0 proposed starting structures, and give none of the values. r²SCAN relaxed them with quicker settings: a 2×2×2 k-mesh, a smearing of 0.2 eV, coarser grids, larger cores for a host's late metals, and plane waves that fade out around 390 eV. r²SCAN's energies are single points at those structures, on a 5×5×5 mesh (interpolated from a coarser one) with that cutoff at 450 eV and a search for lower electronic and magnetic states, and are extrapolated from a smearing of 0.1 eV to none. PBEsol, RPBE and optB86b-vdW gave single points on the coarse mesh, with spin only where r²SCAN has moments and with those structures stretched to each one's own lattice, and take r²SCAN's correction for the mesh.", "search": "As the barrier was high, each potential led a search of its own. In the one that is kept, the potential found 12 forms and tried 127 paths between them. Over both, r²SCAN made 48 relaxations, screened the saddles that could matter by single points, and made 37 climbing-image elastic bands, from bent starts. No saddle's vibrations were calculated. The search allows one vacancy, within 4.6 Å of the guest, and at most one host atom on a wrong site, so it leaves out clusters of vacancies. This is diffusion through the perfect lattice, while in a real film grain boundaries are often much faster.", "definitions": "The migration barrier is the highest saddle of the lowest path found on which the guest can travel without end, over the defect's lowest form. The pair has to travel as a whole, so the vacancy must also get round the guest, or leave it and come back. A binding energy is positive where the two attract. The activation energies are the highest saddle over the lone guest on its site, with and without the cost of making the vacancy, and hold at low temperature while few guests are paired. But where a vacancy costs less than the binding energy, most guests on these sites are paired in equilibrium, so the one with equilibrium vacancies counts from the pair, and equals the migration barrier. Clusters aren't allowed for. A guest that prefers another sort of site has to pay that difference too. A removed host atom goes to a reservoir at either of two limits. Each is where the host meets that pure element (body-centred cubic Mo; diamond-cubic Si) or, if that comes first, where the other element's vacancies cost nothing. Each method has its own limits, which are named as in r²SCAN. These are outer bounds, which ignore antisites, the host's other compounds and any that the guest would form. A relaxation volume is by how much the defect would swell a free crystal, and directions are on the conventional cell's three axes.", "known_errors": "Against measurements, the main method's activation energies with equilibrium vacancies, taken at a pure element's chemical potential or midway between the two and not at these records' narrower limits, were 51% off on average (2.25 eV, and at worst 101% too high, for Mo in MoSi₂) for 10 cases in TiC, ZrC, NbC, NiAl, MoSi₂, TiSi₂, CoSi₂ and TiN, and 9 were too high. That misses our mark for the values. The other functionals erred alike. The cell's size and the search's limits explain a part. The rest, which wasn't tested, is probably that real samples are off stoichiometry, and diffuse by clusters of defects or along boundaries. So diffusion in a real film may be many decades faster. The barrier wasn't checked apart from the other terms. In tests, a final mesh 1.6 times as dense moved 9 barriers by 0.01 eV on average (0.4% of their size, and 0.03 eV at most), and 21 vacancies' formation energies by 0.03 eV on average (1.4% of their size, and 0.13 eV at most). Cells of twice the size moved 14 barriers by 0.09 eV on average (3.0% of their size, and 0.39 eV at most), and 12 vacancies' formation energies by 0.07 eV on average (2.3% of their size, and 0.29 eV at most). VASP in our DFT code's place moved 7 barriers by 0.01 eV on average (0.3% of their size, and 0.02 eV at most), and 4 vacancies' formation energies by 0.01 eV on average (0.3% of their size, and 0.02 eV at most). The search can miss a lower path or form. Of 53 routes that a test searched again, twice as hard and with other potentials, 4 ended with a saddle or a resting form over 0.1 eV lower, and 2 with one that much higher, by up to 23% of the barrier. Binding energies are less sure in proportion. The denser mesh moved 7 of them by 0.03 eV on average (9% of their size, and 0.06 eV at most), and the larger cells moved 10 by 0.04 eV (10%, and 0.14 eV at most).", "doubts": ["Some of these results are doubtful; see the notes after them."], "host": {"name": "Mo₃Si", "structure": "Cr₃Si type (A15)", "space_group": "Pm-3n (223)", "r²SCAN lattice constants, Å": [4.884, 4.884, 4.884], "r²SCAN bulk modulus, GPa": 264, "supercell": "128 sites, at least 13.81 Å from their images", "formation energy, eV per atom": {"r²SCAN": -0.33, "PBEsol": -0.37, "RPBE": -0.31, "optB86b-vdW": -0.31}, "r²SCAN mean Bader charges, e": {"Mo": 0.21, "Si": -0.62}, "r²SCAN chemical potentials, in eV from the pure elements'": {"Mo-rich": {"Mo": 0.0, "Si": -1.32}, "Si-rich": {"Mo": -0.44, "Si": 0.0}}}, "values": {"migration barrier, eV": {"r²SCAN": 3.48, "PBEsol": 3.49, "RPBE": 3.24, "optB86b-vdW": 3.32}, "vacancy's formation energy, eV": {"against pure Mo": {"r²SCAN": 2.22, "PBEsol": 2.33, "RPBE": 2.03, "optB86b-vdW": 2.16}, "Mo-rich": {"r²SCAN": 2.22, "PBEsol": 2.33, "RPBE": 2.03, "optB86b-vdW": 2.16}, "Si-rich": {"r²SCAN": 1.78, "PBEsol": 1.83, "RPBE": 1.62, "optB86b-vdW": 1.75}}, "activation energy with equilibrium vacancies, eV": {"Mo-rich": {"r²SCAN": 4.1, "PBEsol": 4.17, "RPBE": 3.71, "optB86b-vdW": 3.86}, "Si-rich": {"r²SCAN": 3.66, "PBEsol": 3.68, "RPBE": 3.3, "optB86b-vdW": 3.45}}, "binding energy of the lowest pair, eV": {"r²SCAN": 1.59, "PBEsol": 1.65, "RPBE": 1.56, "optB86b-vdW": 1.62}, "activation energy at a fixed concentration of vacancies, eV": {"r²SCAN": 1.89, "PBEsol": 1.84, "RPBE": 1.68, "optB86b-vdW": 1.7}, "r²SCAN binding energy of a pair 4.57 Å apart, partly with the quicker settings, eV": 0.14, "the path's highest hop that moves the guest": {"in which": "an atom of Si moves 3.12 Å and the guest moves 2.49 Å", "its top over the lowest pair, eV": {"r²SCAN": 3.04, "PBEsol": 2.98, "RPBE": 2.81, "optB86b-vdW": 2.87}}, "directions": "That barrier is for travel in all three dimensions.", "agreement": "r²SCAN, PBEsol, RPBE and optB86b-vdW put the migration barrier from 3.24 to 3.49 eV, a spread of 7% of r²SCAN's value."}, "rates": {"about": "Each is log₁₀ of a rate in s⁻¹, as ν exp(−E/kT) with that functional's energy. ν is 3.7 THz, the frequency in a sine-shaped well of the limiting hop's r²SCAN height, length and mass. That leaves out the entropy and the number of equivalent hops, which can add two or more decades, and an error of 0.1 eV is 0.75 decades at 400 °C.", "one pair's passages over the highest saddle": {"100 °C": {"r²SCAN": -34.4, "PBEsol": -34.6, "RPBE": -31.2, "optB86b-vdW": -32.3}, "400 °C": {"r²SCAN": -13.5, "PBEsol": -13.6, "RPBE": -11.7, "optB86b-vdW": -12.3}, "800 °C": {"r²SCAN": -3.8, "PBEsol": -3.8, "RPBE": -2.6, "optB86b-vdW": -3.0}}}, "the lowest form, in r²SCAN": {"form": "The guest is on a site of Mo, 0.5 Å from its centre. Empty site: Mo (1.9 Å from the guest).", "guest's nearest atoms' distances, Å": {"Si": [2.71, 2.71, 3.0, 3.0], "Mo": [2.82, 2.86, 2.86, 2.86, 2.86, 3.21, 3.21, 3.21, 3.21]}, "guest's Bader charge, e": 0.24, "guest's Bader volume, Å³": 18.6, "guest's moment, μB": 0.0, "relaxation volume, Å³": -0.5, "atoms around the guest (x y z from it, Å)": "Si -0.79 0.00 -2.60; Si -0.79 0.00 2.60; Mo 2.82 0.00 0.00; Mo -0.73 -2.48 -1.23; Mo -0.73 -2.48 1.24; Mo -0.73 2.48 1.24; Mo -0.73 2.48 -1.23; Si 1.72 -2.46 0.00; Si 1.72 2.46 0.00; Mo 1.70 -1.23 -2.43; Mo 1.69 1.23 -2.43; Mo 1.70 -1.23 2.44; Mo 1.70 1.23 2.44"}, "the highest saddle, in r²SCAN": {"on a hop in which": "an atom of Mo moves 3.23 Å", "that atom's nearest atoms' distances, Å": {"Si": [2.3, 2.54], "Mo": [2.48, 2.76, 2.77], "Sn": [2.56]}, "guest's nearest atoms' distances, Å": {"Mo": [2.56, 2.72, 2.72, 2.73, 2.78, 2.79, 2.79, 2.79, 2.79, 2.81], "Si": [3.14]}, "guest's Bader charge, e": -0.4, "guest's Bader volume, Å³": 17.8, "guest's moment, μB": 0.0, "relaxation volume, Å³": 4.1, "atoms around the guest (x y z from it, Å)": "Mo -1.43 1.74 -1.22; Mo -0.07 -2.44 1.19; Mo 2.46 -1.16 -0.07; Mo 1.18 0.09 2.46; Mo -2.60 -0.98 -0.09; Mo -0.07 -2.46 -1.31; Mo -0.04 2.61 1.01; Mo -1.33 0.08 2.45; Mo 1.08 0.12 -2.57; Mo 2.47 1.35 -0.05; Si -1.30 -0.21 -2.85"}, "path": {"about": "Energies here are r²SCAN's with the quicker settings, over form A, which is the lowest with the final ones. These hops can be repeated without end, and each round advances the guest by 2.44 Å along [0 1 0] on average.", "forms": {"A": {"energy, eV": 0.0, "form": "The guest is on a site of Mo, 0.5 Å from its centre. Empty site: Mo (1.9 Å from the guest)."}, "B": {"energy, eV": 0.69, "form": "The guest is on a site of Si, 0.2 Å from its centre. Empty or shared site: Mo (2.6 Å from the guest). An atom of Si (2.9 Å from the guest) stands on a site of Mo."}, "C": {"energy, eV": 0.8, "form": "The guest is on a site of Si, 0.18 Å from its centre. Empty or shared site: Mo (2.6 Å from the guest). An atom of Si (2.9 Å from the guest) stands on a site of Mo."}, "D": {"energy, eV": 1.22, "form": "The guest is on a site of Mo, 0.11 Å from its centre. Empty site: Mo (2.9 Å from the guest)."}}, "hops": [{"from": "B", "to": "C", "in which": "an atom of Mo moves 3.23 Å", "top, eV": 3.47}, {"from": "C", "to": "C", "in which": "an atom of Mo moves 2.34 Å", "top, eV": 2.44}, {"from": "C", "to": "B", "in which": "an atom of Mo moves 3.23 Å", "top, eV": 3.47}, {"from": "B", "to": "D", "in which": "an atom of Si moves 3.12 Å and the guest moves 2.49 Å", "top, eV": 3.06}, {"from": "D", "to": "D", "in which": "the guest moves 2.77 Å", "top, eV": 2.01}, {"from": "D", "to": "B", "in which": "an atom of Si moves 3.12 Å and the guest moves 2.49 Å", "top, eV": 3.06}]}, "notes_on_the_results": {"doubts": ["A host atom's hop limits the path, and atoms can take wrong sites well under its top. Cycles with two host atoms on wrong sites weren't tried, so the barrier is an upper bound."]}, "run_times": ["r²SCAN relaxation of the perfect supercell, in our DFT code (128 atoms): 153 s on 16 vCPUs (Intel Xeon).", "r²SCAN single points at the full cutoff, on the fine mesh with a search for lower electronic states, and on the coarse mesh, in our DFT code, 8 runs (127 to 128 atoms): 42 to 48 s each on one H100.", "single points in PBEsol, RPBE, optB86b-vdW, in our DFT code, 4 runs (127 to 128 atoms): 12 to 34 s each on one H100.", "relaxations of a reference crystal or molecule in each functional, in our DFT code, 8 runs (1 to 8 atoms): 5 to 54 s each on 8 vCPUs (AMD EPYC).", "a search for forms and paths with the learned potential PET-MAD-S 1.6, which only proposes structures (127 atoms): 1,232 s on 8 vCPUs (AMD EPYC).", "a stretch of the search for the lowest path, which is many r²SCAN relaxations and elastic bands, in our DFT code, 2 runs (127 atoms): 347 to 755 s each on one H100.", "a search for forms and paths with the learned potential PET-OMat-S 1.0, which only proposes structures (127 atoms): 1,196 s on 8 vCPUs (Intel Xeon).", "a search for single sites' forms with the learned potential PET-MAD-S 1.6, which only proposes structures, 2 runs (127 to 128 atoms): 77 to 691 s each on 4 vCPUs (AMD EPYC, Intel Xeon).", "r²SCAN relaxations of one site, in our DFT code, 2 runs (127 to 128 atoms): 131 to 163 s each on 8 vCPUs (AMD EPYC, AMD EPYC 9755)."]}